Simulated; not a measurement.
{"formula": "Li6Tl3In", "space_group": "P2_1/m", "property": "optical response and colour of a metal", "method": {"name": "r²SCAN", "program": "dft", "known_error": "In our tests on 21 metals, its reflectance near 633 nm missed the measured one by 4 percentage points in the median, but by 19 to 28 in copper, TiN and AuAl₂, and in an earlier test by 38 in VN."}, "notes": ["The spectrum is that of independent particles, without local fields or spin–orbit coupling. The free electrons' damping isn't calculated, but taken as 0.1 eV. The transitions between bands are smeared by 0.1 eV, and their lifetimes, which would smooth peaks and dips, are left out.", "A reflectance is a flat surface's at normal incidence, and the colour is that of its mirror reflection in daylight. They and ε are means over polarisations. The film is free-standing and has that mean ε, and the sunlight is AM1.5G. The sphere is far smaller than the wavelength, and a value for a range is a mean over photon energy.", "The lowest plasmon is taken as the first energy at which ε₁ rises through zero with an ε₂ under 2, or under 5 if that zero is sharp. The strongest peak of energy loss can lie far higher. Over 8 eV ε₁ often grazes zero, so the plasmon can be many eV wide, and another zero could have counted. Its energy hasn't been tested against measurement."], "values": {"unscreened_plasma_energy_of_free_electrons_eV": 4.93, "least_unscreened_plasma_energy_over_polarisations_eV": 4.5, "polarisation_of_plasmon_and_onset": "in the direction in which the crystal conducts best", "lowest_plasmon_eV": 10.55, "interband_onset_eV": null, "reflectance_percent": {"450 nm": 84, "550 nm": 83, "633 nm": 81, "650 nm": 81}, "permittivity_at_633_nm": {"ε1": -25, "ε2": 18}, "interband_ε2": {"0.5 eV": 104, "0.75 eV": 80, "1 eV": 53, "1.25 eV": 39, "1.5 eV": 35, "2 eV": 17, "3 eV": 3.6, "5 eV": 2.8}, "plasmonic_quality_−ε1/ε2_at_633_nm": 1.4, "colour_CIELAB": {"L*": 93, "a*": -1, "b*": -1, "C*": 1}, "sunlight_absorbed_by_an_opaque_piece_percent": 19, "daylight_through_a_10_nm_film_percent": 23, "width_of_hyperbolic_range_eV": 0.0, "absorption_of_a_small_sphere_in_water_um2_per_um3": {"400 to 700 nm": 9.8, "700 to 1350 nm": 2.6}, "mean_interband_ε2_from_800_to_2500_nm": 58}, "structure": {"cell": {"a": 8.323, "b": 4.761, "c": 10.167, "beta": 105.58}, "sites": [["Li", "2e", 0.047, 0.25, 0.401], ["Li", "2e", 0.2478, 0.25, 0.9932], ["Li", "2e", 0.3529, 0.25, 0.3029], ["Li", "2e", 0.4469, 0.25, 0.6091], ["Li", "2e", 0.655, 0.25, 0.2029], ["Li", "2e", 0.8499, 0.25, 0.8006], ["Tl", "2e", 0.1463, 0.25, 0.6922], ["Tl", "2e", 0.7324, 0.25, 0.507], ["Tl", "2e", 0.9579, 0.25, 0.101], ["In", "2e", 0.5566, 0.25, 0.9072]], "relaxed_in": "r²SCAN", "starting_structure": "a calculated one from the Alexandria database"}, "ground_state": {"method": "r²SCAN", "program": "dft", "energy_above_hull_meV_per_atom": 18, "magnetic_order": "none"}, "notes_on_the_results": {"notes": ["The free electrons' plasma energy is 4.93 eV (5.4 along b, 4.9 at 37° from a and 4.5 at 53° from c). The plasmon is given for light polarised in the direction in which the crystal conducts best. With the transitions between bands, the lowest plasmon lies at 10.55 eV, where that polarisation's ε₁ rises through zero and ε₂, with the free electrons' part, is 0.38.", "Up to 8 eV, the mean ε₂ of the transitions between bands has a local peak of 3.2 at 5.4 eV. For light polarised in the direction in which the crystal conducts best, the ε₂ of the transitions between bands is already over 1 at 0.3 eV, the lowest energy that is looked at, so no onset is given. A clear window, in which it stays under 1 just above the plasmon, is looked for only where the plasmon lies under 5 eV.", "Between 0.5 and 5 eV, a small sphere of it in water absorbs with its most prominent peak at 3.89 eV, where its cross-section for each volume is 197 μm² per μm³ and ε is −3.6 + 2.0i for the polarisation that absorbs most. The sphere's plasmon needs ε₁ near −3.5 and a small ε₂."]}, "run_times": {"this_property": ["r²SCAN single point with independent-particle optics (20 atoms, 168 k-points, 84-point k-mesh for the optics, 184 bands, k·p interpolation between the k-points): 65 s on 16 vCPUs (Intel Xeon)."]}}